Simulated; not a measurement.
{"formula": "LaIr2Sn2", "space_group": "I4/mmm", "property": "optical response and colour of a metal", "method": {"name": "r²SCAN", "program": "dft", "known_error": "In our tests on 21 metals, its reflectance near 633 nm missed the measured one by 4 percentage points in the median, but by 19 to 28 in copper, TiN and AuAl₂, and in an earlier test by 38 in VN."}, "notes": ["The spectrum is that of independent particles, without local fields or spin–orbit coupling. The free electrons' damping isn't calculated, but taken as 0.1 eV. The transitions between bands are smeared by 0.1 eV, and their lifetimes, which would smooth peaks and dips, are left out.", "A reflectance is a flat surface's at normal incidence, and the colour is that of its mirror reflection in daylight. They and ε are means over polarisations. The film is free-standing and has that mean ε, and the sunlight is AM1.5G. The sphere is far smaller than the wavelength, and a value for a range is a mean over photon energy. The dip is the lowest clear local minimum from 390 to 750 nm, and its place is only rough.", "r²SCAN misplaces the f levels of La, so the transitions from or to them are unreliable.", "The lowest plasmon is taken as the first energy at which ε₁ rises through zero with an ε₂ under 2, or under 5 if that zero is sharp. The strongest peak of energy loss can lie far higher. Over 8 eV ε₁ often grazes zero, so the plasmon can be many eV wide, and another zero could have counted. Its energy hasn't been tested against measurement."], "caution": "The crystal's structure or ground state is in some doubt; see the notes after the results.", "structure": {"cell": {"a": 4.486, "c": 10.983}, "sites": [["La", "2a", 0, 0, 0], ["Ir", "4e", 0, 0, 0.386], ["Sn", "4d", 0, 0.5, 0.25]], "relaxed_in": "r²SCAN", "starting_structure": "a calculated one from the Alexandria database"}, "values": {"unscreened_plasma_energy_of_free_electrons_eV": 4.97, "least_unscreened_plasma_energy_over_polarisations_eV": 4.32, "polarisation_of_plasmon_and_onset": "across c", "lowest_plasmon_eV": 14.15, "interband_onset_eV": null, "reflectance_percent": {"450 nm": 47, "550 nm": 47, "633 nm": 43, "650 nm": 42}, "permittivity_at_633_nm": {"ε1": 5.4, "ε2": 14}, "dip_in_reflectance": {"wavelength_nm": 700, "reflectance_percent": 40}, "interband_ε2": {"0.5 eV": 51, "0.75 eV": 31, "1 eV": 22, "1.25 eV": 14, "1.5 eV": 11, "2 eV": 14, "3 eV": 12, "5 eV": 8.8}, "colour_CIELAB": {"L*": 74, "a*": -4, "b*": -1, "C*": 4}, "sunlight_absorbed_by_an_opaque_piece_percent": 45, "daylight_through_a_10_nm_film_percent": 27, "width_of_hyperbolic_range_eV": 0.0, "absorption_of_a_small_sphere_in_water_um2_per_um3": {"400 to 700 nm": 16, "700 to 1350 nm": 9.2}, "mean_interband_ε2_from_800_to_2500_nm": 24}, "ground_state": {"method": "r²SCAN", "program": "dft", "energy_above_hull_meV_per_atom": 65, "magnetic_order": "none"}, "notes_on_the_results": {"notes": ["The free electrons' plasma energy is 4.97 eV (5.3 across c and 4.3 along c). The plasmon is given for light polarised across c, where the crystal conducts best. That polarisation's ε₁ first rises through zero at 1.57 eV, but with an ε₂ of 9.6 that is too damped to count as a plasmon. The lowest zero that is sharp, or has little loss, is the plasmon at 14.15 eV.", "Up to 8 eV, the mean ε₂ of the transitions between bands has a local peak of 17 at 2.3 eV. For light polarised across c, the ε₂ of the transitions between bands is already over 1 at 0.3 eV, the lowest energy that is looked at, so no onset is given. A clear window, in which it stays under 1 just above the plasmon, is looked for only where the plasmon lies under 5 eV.", "At 633 nm, depending on the polarisation, it reflects 42% across c and 44% along c, a contrast of 2 points.", "Between 0.5 and 5 eV, a small sphere of it in water absorbs with its most prominent peak at 1.56 eV, where its cross-section for each volume is 15 μm² per μm³ and ε is −0.39 + 9.6i for the polarisation that absorbs most. By 5 eV that cross-section has risen further, to 47. The sphere's plasmon needs ε₁ near −3.5 and a small ε₂.", "From 2.48 eV to 3.40 eV, ε₁ is negative for one polarisation and positive for another, and that is the widest of several such stretches. But to count as hyperbolic it has to be larger in size than ε₂ in both, and no such range is 0.05 eV wide. Within that stretch it comes nearest at 2.68 eV, where ε is −1.5 + 14i across c and 3.1 + 14i along c.", "The remaining notes are on the crystal's structure and ground state.", "The crystal lies 65 meV per atom above another structure of this formula, one built by analogy with a form of LaIr₂Ge₂, in space group P4/nmm."]}, "run_times": {"this_property": ["r²SCAN single point with independent-particle optics (5 atoms, 512 k-points, 93 bands, k·p interpolation between the k-points): 96 s on 4 vCPUs (Intel Xeon)."]}}